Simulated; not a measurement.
{"formula": "NiPt3Al", "space_group": "Cmcm", "property": "magnetic ground state among collinear orders", "method": {"name": "r²SCAN", "program": "dft", "known_error": "On metals of V to Ni other than oxides and halides in our tests, it told rightly whether a magnet has a net moment or is an antiferromagnet in 82 of 96, made strong magnets' net moments 14% too large on average, and gave moments to 13 of 22 that have no magnetic order."}, "notes": ["The moments are spins alone, and a site's is that within a sphere whose radius is about 0.4 of its atom's shortest bond.", "A label such as Pt1 counts that element's sites, in the structure's order.", "The values with spin–orbit coupling rest on a further run, with no atom moved and the spins started along c. All the others leave it out.", "Moments that are too large can reverse the polarisation's sign, as they do in iron.", "In our tests r²SCAN made most magnetic metals' net moments too large, a few by over half. A weak moment can be several times too large, and even a large one may not be real."], "caution": "Some of these results are doubtful; see the notes after them.", "structure": {"cell": {"a": 3.921, "b": 18.196, "c": 3.91}, "sites": [["Ni", "4c", 0, 0.1522, 0.25], ["Pt", "4c", 0, 0.5589, 0.25], ["Pt", "4c", 0, 0.7498, 0.25], ["Pt", "4c", 0, 0.9433, 0.25], ["Al", "4c", 0, 0.3485, 0.25]], "relaxed_in": "r²SCAN", "starting_structure": "a calculated one from the Alexandria database"}, "values": {"magnetic_order": "ferromagnetic", "kind_of_order_is_decided_in_this_method": true, "net_moment_μB_per_formula_unit": 1.2, "magnetisation_T": 0.2, "site_moments_μB": {"Ni": 0.87, "Pt1": 0.13, "Pt2": 0.16, "Pt3": 0.13}, "spin_polarisation_at_fermi_level_percent": -36, "with_spin_orbit": {"sizes_of_spin_moments_μB": {"Ni": 0.81, "Pt": 0.12}, "net_spin_moment_μB_per_formula_unit": 1.07}, "without_it_on_the_same_k_points": {"sizes_of_spin_moments_μB": {"Ni": 0.85, "Pt": 0.12}, "net_spin_moment_μB_per_formula_unit": 1.12}, "list_of_orders": [{"order": "parallel spins", "energy_meV_per_magnetic_atom": 0}, {"order": "spins opposed in all of the Ni–Ni pairs at 3.92 Å, half at 4.51 Å and half at 5.87 Å", "energy_meV_per_magnetic_atom": 8.1}, {"order": "spins opposed in none of the Ni–Ni pairs at 3.92 Å, none at 4.51 Å and all at 5.87 Å", "energy_meV_per_magnetic_atom": 12.0}, {"order": "spins opposed in 1/4 of the Ni–Ni pairs at 3.92 Å, 1/4 at 4.51 Å and 1/4 at 5.87 Å", "energy_meV_per_magnetic_atom": 16.6}]}, "ground_state": {"method": "r²SCAN", "program": "dft", "energy_above_hull_meV_per_atom": 10}, "notes_on_the_results": {"notes": ["By their coarse meshes of k-points, the list's energies can be several meV off.", "The polarisation is averaged over about 0.1 eV, and is negative since it favours the minority spin.", "This is the lowest state found from ten collinear starts. The list's distances and energies, per Ni, are from rougher runs with fewer k-points, on the structure relaxed from parallel spins. With the two compared states relaxed and with the full k-points, the best other state lies 11.2 meV per Ni higher. The list leaves out further states, from +24 up."]}}